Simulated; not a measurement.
{"series": "on α-cristobalite SiO₂(101) with 4.9 single silanols per nm²: first CoL₂ binds at O–H and loses L as HL; and in this step NH₃ replaces the grafted group's L with NH₂, releasing HL", "what_changes": "the ligand L", "about": "These values are gathered from the members' own records, and the series may have further members that aren't given here. A pair of members is compared in the methods that have both. The methods disagree on it if two put it in opposite orders, each by more than any stated margin, and it's otherwise too close to tell if one is within that margin. Signs are counted likewise. A percentage is null where the mean size is within the margin. Agreement between methods doesn't show that they're right.", "quantities": [{"quantity": "the barrier from the lowest earlier minimum on the surface to the saddle, in eV", "methods_and_checks": ["Plane-wave PAW DFT on slabs in the DFT code, with no zero-point terms. A learned potential proposed the structures, r²SCAN+rVV10 converged them, and any other method is a single point on those. This sort of step missed our check against measurements. Against 4 measured apparent activation energies, of silanes with silica's OH and of water with Al–CH₃, with zero-point terms added, r²SCAN+rVV10 was off by 0.27 eV on average (31% of their mean size), and too low in 2. On the same structures the error was 0.26 eV (30%) in HSE06-D3(BJ), 0.28 eV (33%) in rev-vdW-DF2, 0.48 eV (56%) in RPBE. Of 5 differences over 0.3 eV between those cases, r²SCAN+rVV10 had the right sign in 3, and was off by 0.45 eV (55%) on average. One reference was measured in supercritical CO₂, and one is our slope through two measured rates. No barrier of a metal precursor, or on a nitride, was checked. As a rough test of energies, one molecule's ligand exchanges in r²SCAN+rVV10 released this share of a whole cycle's measured heat, which includes the film's condensation: 72% for Al₂O₃. RPBE has no dispersion term, so can put a state that dispersion binds, as it does a large adsorbed molecule, far too high. The methods' agreement is therefore also counted without it."], "members": [{"member": "Cp", "note": "Its own record lists a doubt. ", "r²SCAN+rVV10": 1.67, "HSE06-D3(BJ)": 1.93, "rev-vdW-DF2": 1.7, "RPBE": 1.85, "ωB97M-V": 2.04}, {"member": "iPr-amd", "note": "Its own record lists a doubt. Its path was built on a form of the surface that lies above the prepared one, by 0.41 eV in r²SCAN+rVV10.", "r²SCAN+rVV10": 0.7, "HSE06-D3(BJ)": 0.72, "rev-vdW-DF2": 0.71, "RPBE": 0.65, "ωB97M-V": 0.79}], "agreement": {"margin": 0.03, "all methods but RPBE": {"on_each_member's_sign": {"agree": 2, "disagree": 0}, "on_each_pair's_order": {"agree": 1, "disagree": 0}}, "all methods": {"on_each_member's_sign": {"agree": 2, "disagree": 0}, "on_each_pair's_order": {"agree": 1, "disagree": 0}}, "HSE06-D3(BJ) against r²SCAN+rVV10": {"on_each_member's_sign": {"agree": 2, "disagree": 0}, "on_each_pair's_order": {"agree": 1, "disagree": 0}, "mean_difference": 0.14, "mean_absolute_difference_as_percent_of_the_mean_size": 11.8, "mean_absolute_difference_in_changes_between_members_as_percent_of_their_mean_size": 24.7}, "rev-vdW-DF2 against r²SCAN+rVV10": {"on_each_member's_sign": {"agree": 2, "disagree": 0}, "on_each_pair's_order": {"agree": 1, "disagree": 0}, "mean_difference": 0.02, "mean_absolute_difference_as_percent_of_the_mean_size": 1.7, "mean_absolute_difference_in_changes_between_members_as_percent_of_their_mean_size": 2.1}, "ωB97M-V against r²SCAN+rVV10": {"on_each_member's_sign": {"agree": 2, "disagree": 0}, "on_each_pair's_order": {"agree": 1, "disagree": 0}, "mean_difference": 0.23, "mean_absolute_difference_as_percent_of_the_mean_size": 19.4, "mean_absolute_difference_in_changes_between_members_as_percent_of_their_mean_size": 28.9}, "RPBE against r²SCAN+rVV10": {"on_each_member's_sign": {"agree": 2, "disagree": 0}, "on_each_pair's_order": {"agree": 1, "disagree": 0}, "mean_difference": 0.065, "mean_absolute_difference_as_percent_of_the_mean_size": 9.7, "mean_absolute_difference_in_changes_between_members_as_percent_of_their_mean_size": 23.7}}}, {"quantity": "the largest rise on the whole way from the reactants to the products, any desorption included, in eV", "methods_and_checks": ["Plane-wave PAW DFT on slabs in the DFT code, with no zero-point terms. A learned potential proposed the structures, r²SCAN+rVV10 converged them, and any other method is a single point on those. This sort of step missed our check against measurements. Against 4 measured apparent activation energies, of silanes with silica's OH and of water with Al–CH₃, with zero-point terms added, r²SCAN+rVV10 was off by 0.27 eV on average (31% of their mean size), and too low in 2. On the same structures the error was 0.26 eV (30%) in HSE06-D3(BJ), 0.28 eV (33%) in rev-vdW-DF2, 0.48 eV (56%) in RPBE. Of 5 differences over 0.3 eV between those cases, r²SCAN+rVV10 had the right sign in 3, and was off by 0.45 eV (55%) on average. One reference was measured in supercritical CO₂, and one is our slope through two measured rates. No barrier of a metal precursor, or on a nitride, was checked. As a rough test of energies, one molecule's ligand exchanges in r²SCAN+rVV10 released this share of a whole cycle's measured heat, which includes the film's condensation: 72% for Al₂O₃. RPBE has no dispersion term, so can put a state that dispersion binds, as it does a large adsorbed molecule, far too high. The methods' agreement is therefore also counted without it."], "members": [{"member": "Cp", "note": "Its own record lists a doubt. ", "r²SCAN+rVV10": 2.56, "HSE06-D3(BJ)": 2.14, "rev-vdW-DF2": 2.89, "RPBE": 1.85, "ωB97M-V": 2.23}, {"member": "iPr-amd", "note": "Its own record lists a doubt. Its path was built on a form of the surface that lies above the prepared one, by 0.41 eV in r²SCAN+rVV10.", "r²SCAN+rVV10": 2.13, "HSE06-D3(BJ)": 2.15, "rev-vdW-DF2": 1.88, "RPBE": 0.65, "ωB97M-V": 2.18}], "agreement": {"margin": 0.03, "all methods but RPBE": {"on_each_member's_sign": {"agree": 2, "disagree": 0}, "on_each_pair's_order": {"agree": 0, "disagree": 0, "too_close_to_tell": 1}}, "all methods": {"on_each_member's_sign": {"agree": 2, "disagree": 0}, "on_each_pair's_order": {"agree": 0, "disagree": 0, "too_close_to_tell": 1}}, "HSE06-D3(BJ) against r²SCAN+rVV10": {"on_each_member's_sign": {"agree": 2, "disagree": 0}, "on_each_pair's_order": {"agree": 0, "disagree": 0, "too_close_to_tell": 1}, "mean_difference": -0.2, "mean_absolute_difference_as_percent_of_the_mean_size": 9.4, "mean_absolute_difference_in_changes_between_members_as_percent_of_their_mean_size": 102.3}, "rev-vdW-DF2 against r²SCAN+rVV10": {"on_each_member's_sign": {"agree": 2, "disagree": 0}, "on_each_pair's_order": {"agree": 1, "disagree": 0}, "mean_difference": 0.04, "mean_absolute_difference_as_percent_of_the_mean_size": 12.4, "mean_absolute_difference_in_changes_between_members_as_percent_of_their_mean_size": 134.9}, "ωB97M-V against r²SCAN+rVV10": {"on_each_member's_sign": {"agree": 2, "disagree": 0}, "on_each_pair's_order": {"agree": 1, "disagree": 0}, "mean_difference": -0.14, "mean_absolute_difference_as_percent_of_the_mean_size": 8.1, "mean_absolute_difference_in_changes_between_members_as_percent_of_their_mean_size": 88.4}, "RPBE against r²SCAN+rVV10": {"on_each_member's_sign": {"agree": 2, "disagree": 0}, "on_each_pair's_order": {"agree": 1, "disagree": 0}, "mean_difference": -1.09, "mean_absolute_difference_as_percent_of_the_mean_size": 46.7, "mean_absolute_difference_in_changes_between_members_as_percent_of_their_mean_size": 179.1}}}, {"quantity": "the saddle's energy from the gas, in eV", "methods_and_checks": ["Plane-wave PAW DFT on slabs in the DFT code, with no zero-point terms. A learned potential proposed the structures, r²SCAN+rVV10 converged them, and any other method is a single point on those. This sort of step missed our check against measurements. Against 4 measured apparent activation energies, of silanes with silica's OH and of water with Al–CH₃, with zero-point terms added, r²SCAN+rVV10 was off by 0.27 eV on average (31% of their mean size), and too low in 2. On the same structures the error was 0.26 eV (30%) in HSE06-D3(BJ), 0.28 eV (33%) in rev-vdW-DF2, 0.48 eV (56%) in RPBE. Of 5 differences over 0.3 eV between those cases, r²SCAN+rVV10 had the right sign in 3, and was off by 0.45 eV (55%) on average. One reference was measured in supercritical CO₂, and one is our slope through two measured rates. No barrier of a metal precursor, or on a nitride, was checked. As a rough test of energies, one molecule's ligand exchanges in r²SCAN+rVV10 released this share of a whole cycle's measured heat, which includes the film's condensation: 72% for Al₂O₃. RPBE has no dispersion term, so can put a state that dispersion binds, as it does a large adsorbed molecule, far too high. The methods' agreement is therefore also counted without it."], "members": [{"member": "Cp", "note": "Its own record lists a doubt. ", "r²SCAN+rVV10": 0.45, "HSE06-D3(BJ)": 1.1, "rev-vdW-DF2": -0.01, "RPBE": 0.81, "ωB97M-V": 1.17}, {"member": "iPr-amd", "note": "Its own record lists a doubt. Its path was built on a form of the surface that lies above the prepared one, by 0.41 eV in r²SCAN+rVV10.", "r²SCAN+rVV10": -0.31, "HSE06-D3(BJ)": -0.26, "rev-vdW-DF2": -0.27, "RPBE": 0.13, "ωB97M-V": -0.14}], "agreement": {"margin": 0.03, "all methods but RPBE": {"on_each_member's_sign": {"agree": 1, "disagree": 0, "too_close_to_tell": 1}, "on_each_pair's_order": {"agree": 1, "disagree": 0}}, "all methods": {"on_each_member's_sign": {"agree": 0, "disagree": 1, "too_close_to_tell": 1}, "on_each_pair's_order": {"agree": 1, "disagree": 0}}, "HSE06-D3(BJ) against r²SCAN+rVV10": {"on_each_member's_sign": {"agree": 2, "disagree": 0}, "on_each_pair's_order": {"agree": 1, "disagree": 0}, "mean_difference": 0.35, "mean_absolute_difference_as_percent_of_the_mean_size": 92.1, "mean_absolute_difference_in_changes_between_members_as_percent_of_their_mean_size": 78.9}, "rev-vdW-DF2 against r²SCAN+rVV10": {"on_each_member's_sign": {"agree": 1, "disagree": 0, "too_close_to_tell": 1}, "on_each_pair's_order": {"agree": 1, "disagree": 0}, "mean_difference": -0.21, "mean_absolute_difference_as_percent_of_the_mean_size": 65.8, "mean_absolute_difference_in_changes_between_members_as_percent_of_their_mean_size": 65.8}, "ωB97M-V against r²SCAN+rVV10": {"on_each_member's_sign": {"agree": 2, "disagree": 0}, "on_each_pair's_order": {"agree": 1, "disagree": 0}, "mean_difference": 0.445, "mean_absolute_difference_as_percent_of_the_mean_size": 117.1, "mean_absolute_difference_in_changes_between_members_as_percent_of_their_mean_size": 72.4}, "RPBE against r²SCAN+rVV10": {"on_each_member's_sign": {"agree": 1, "disagree": 1}, "on_each_pair's_order": {"agree": 1, "disagree": 0}, "mean_difference": 0.4, "mean_absolute_difference_as_percent_of_the_mean_size": 105.3, "mean_absolute_difference_in_changes_between_members_as_percent_of_their_mean_size": 10.5}}}, {"quantity": "the adsorption energy, in eV", "methods_and_checks": ["Plane-wave PAW DFT on slabs in the DFT code, with no zero-point terms. A learned potential proposed the structures, r²SCAN+rVV10 converged them, and any other method is a single point on those. This sort of step missed our check against measurements. Against 4 measured apparent activation energies, of silanes with silica's OH and of water with Al–CH₃, with zero-point terms added, r²SCAN+rVV10 was off by 0.27 eV on average (31% of their mean size), and too low in 2. On the same structures the error was 0.26 eV (30%) in HSE06-D3(BJ), 0.28 eV (33%) in rev-vdW-DF2, 0.48 eV (56%) in RPBE. Of 5 differences over 0.3 eV between those cases, r²SCAN+rVV10 had the right sign in 3, and was off by 0.45 eV (55%) on average. One reference was measured in supercritical CO₂, and one is our slope through two measured rates. No barrier of a metal precursor, or on a nitride, was checked. As a rough test of energies, one molecule's ligand exchanges in r²SCAN+rVV10 released this share of a whole cycle's measured heat, which includes the film's condensation: 72% for Al₂O₃. RPBE has no dispersion term, so can put a state that dispersion binds, as it does a large adsorbed molecule, far too high. The methods' agreement is therefore also counted without it."], "members": [{"member": "Cp", "note": "Its own record lists a doubt. ", "r²SCAN+rVV10": -1.22, "HSE06-D3(BJ)": -0.83, "rev-vdW-DF2": -1.7, "RPBE": -1.03, "ωB97M-V": -0.87}, {"member": "iPr-amd", "note": "Its own record lists a doubt. Its path was built on a form of the surface that lies above the prepared one, by 0.41 eV in r²SCAN+rVV10.", "r²SCAN+rVV10": -1.02, "HSE06-D3(BJ)": -0.98, "rev-vdW-DF2": -0.98, "RPBE": -0.51, "ωB97M-V": -0.93}], "agreement": {"margin": 0.03, "all methods but RPBE": {"on_each_member's_sign": {"agree": 2, "disagree": 0}, "on_each_pair's_order": {"agree": 0, "disagree": 1}}, "all methods": {"on_each_member's_sign": {"agree": 2, "disagree": 0}, "on_each_pair's_order": {"agree": 0, "disagree": 1}}, "HSE06-D3(BJ) against r²SCAN+rVV10": {"on_each_member's_sign": {"agree": 2, "disagree": 0}, "on_each_pair's_order": {"agree": 0, "disagree": 1}, "mean_difference": 0.215, "mean_absolute_difference_as_percent_of_the_mean_size": 19.2, "mean_absolute_difference_in_changes_between_members_as_percent_of_their_mean_size": 175.0}, "rev-vdW-DF2 against r²SCAN+rVV10": {"on_each_member's_sign": {"agree": 2, "disagree": 0}, "on_each_pair's_order": {"agree": 1, "disagree": 0}, "mean_difference": -0.22, "mean_absolute_difference_as_percent_of_the_mean_size": 23.2, "mean_absolute_difference_in_changes_between_members_as_percent_of_their_mean_size": 260.0}, "ωB97M-V against r²SCAN+rVV10": {"on_each_member's_sign": {"agree": 2, "disagree": 0}, "on_each_pair's_order": {"agree": 0, "disagree": 1}, "mean_difference": 0.22, "mean_absolute_difference_as_percent_of_the_mean_size": 19.6, "mean_absolute_difference_in_changes_between_members_as_percent_of_their_mean_size": 130.0}, "RPBE against r²SCAN+rVV10": {"on_each_member's_sign": {"agree": 2, "disagree": 0}, "on_each_pair's_order": {"agree": 1, "disagree": 0}, "mean_difference": 0.35, "mean_absolute_difference_as_percent_of_the_mean_size": 31.2, "mean_absolute_difference_in_changes_between_members_as_percent_of_their_mean_size": 160.0}}}, {"quantity": "the reaction energy, in eV", "methods_and_checks": ["Plane-wave PAW DFT on slabs in the DFT code, with no zero-point terms. A learned potential proposed the structures, r²SCAN+rVV10 converged them, and any other method is a single point on those. This sort of step missed our check against measurements. Against 4 measured apparent activation energies, of silanes with silica's OH and of water with Al–CH₃, with zero-point terms added, r²SCAN+rVV10 was off by 0.27 eV on average (31% of their mean size), and too low in 2. On the same structures the error was 0.26 eV (30%) in HSE06-D3(BJ), 0.28 eV (33%) in rev-vdW-DF2, 0.48 eV (56%) in RPBE. Of 5 differences over 0.3 eV between those cases, r²SCAN+rVV10 had the right sign in 3, and was off by 0.45 eV (55%) on average. One reference was measured in supercritical CO₂, and one is our slope through two measured rates. No barrier of a metal precursor, or on a nitride, was checked. As a rough test of energies, one molecule's ligand exchanges in r²SCAN+rVV10 released this share of a whole cycle's measured heat, which includes the film's condensation: 72% for Al₂O₃. RPBE has no dispersion term, so can put a state that dispersion binds, as it does a large adsorbed molecule, far too high. The methods' agreement is therefore also counted without it."], "members": [{"member": "Cp", "note": "Its own record lists a doubt. ", "r²SCAN+rVV10": 0.88, "HSE06-D3(BJ)": 0.83, "rev-vdW-DF2": 0.85, "RPBE": 0.69, "ωB97M-V": 0.89}, {"member": "iPr-amd", "note": "Its own record lists a doubt. Its path was built on a form of the surface that lies above the prepared one, by 0.41 eV in r²SCAN+rVV10.", "r²SCAN+rVV10": 0.82, "HSE06-D3(BJ)": 0.87, "rev-vdW-DF2": 0.71, "RPBE": 0.11, "ωB97M-V": 0.96}], "agreement": {"margin": 0.03, "all methods but RPBE": {"on_each_member's_sign": {"agree": 2, "disagree": 0}, "on_each_pair's_order": {"agree": 0, "disagree": 1}}, "all methods": {"on_each_member's_sign": {"agree": 2, "disagree": 0}, "on_each_pair's_order": {"agree": 0, "disagree": 1}}, "HSE06-D3(BJ) against r²SCAN+rVV10": {"on_each_member's_sign": {"agree": 2, "disagree": 0}, "on_each_pair's_order": {"agree": 0, "disagree": 1}, "mean_difference": 0.0, "mean_absolute_difference_as_percent_of_the_mean_size": 5.9, "mean_absolute_difference_in_changes_between_members_as_percent_of_their_mean_size": 166.7}, "rev-vdW-DF2 against r²SCAN+rVV10": {"on_each_member's_sign": {"agree": 2, "disagree": 0}, "on_each_pair's_order": {"agree": 1, "disagree": 0}, "mean_difference": -0.07, "mean_absolute_difference_as_percent_of_the_mean_size": 8.2, "mean_absolute_difference_in_changes_between_members_as_percent_of_their_mean_size": 133.3}, "ωB97M-V against r²SCAN+rVV10": {"on_each_member's_sign": {"agree": 2, "disagree": 0}, "on_each_pair's_order": {"agree": 0, "disagree": 1}, "mean_difference": 0.075, "mean_absolute_difference_as_percent_of_the_mean_size": 8.8, "mean_absolute_difference_in_changes_between_members_as_percent_of_their_mean_size": 216.7}, "RPBE against r²SCAN+rVV10": {"on_each_member's_sign": {"agree": 2, "disagree": 0}, "on_each_pair's_order": {"agree": 1, "disagree": 0}, "mean_difference": -0.45, "mean_absolute_difference_as_percent_of_the_mean_size": 52.9, "mean_absolute_difference_in_changes_between_members_as_percent_of_their_mean_size": 866.7}}}]}